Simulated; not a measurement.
{"material": "amorphous Hf₆₀Sr₃₃Ti₇ oxide", "nominal_atomic_percent": {"Hf": 22.47, "O": 62.55, "Sr": 12.36, "Ti": 2.62}, "how_its_cells_were_made": "The learned potential PET-MAD-S 1.6 cooled 6 melts of about 100 atoms (starting temperature 4400 to 4500 K) at 97 to 300 K/ps, with its pressure corrected to DFT's, to 45% of their starting temperature, and then to 300 K in a few ps. VASP, in r²SCAN+rVV10 without spin, then relaxed each glass's atoms and volume at 0 K. Springs kept the hot anions from pairing. So fast a quench leaves more disorder than a real glass has, and the composition may really crystallise or unmix.", "cells": 6, "density": {"method": "The volume that VASP's r²SCAN+rVV10 gave after the learned potential's quench.", "known_error": "It was 4% from the measured density (root mean square) in 45 oxide glasses and dense films.", "g_per_cm3": 7.25}, "thermal_conductivity": {"method": "Calculated by the harmonic theory of Allen and Feldman, in r²SCAN+rVV10 without spin, by our plane-wave PAW DFT code. That relaxed each cell's atoms again at its volume, to 0.003 eV/Å, and found its force constants by perturbation theory, at 500 eV and Γ. They were interpolated to 4×4×4 wavevectors, with the long-ranged forces of the Born charges. A mode's diffusivity sums its couplings to the others by the heat flux, and we gave that sum's delta function a Gaussian's standard deviation of 0.98 to 1 meV, which is four spacings of the lower half of the modes. The modes have Bose–Einstein statistics, and the structure is frozen at every temperature. Anharmonicity, the long free paths of sound waves, any electrons' heat and a film's interfaces are left out.", "known_error": "It usually reads low, and it failed its check on films. For about 55 bulk oxide glasses at room temperature, it gave a median 0.8 of the measured value, and 0.65 to 1.1 for eight in ten. About a quarter of those were measured as diffusivities, which we multiplied by our own heat capacities. For 19 oxide and nitride films the median was 0.8 too, but that range was 0.5 to 1.6, and it predicted the changes between one laboratory's films no better than assuming none. In–Zn and In–Ga–Zn oxides read 0.45 to 0.75, and no oxide of Hf or Zr could be checked. Other temperatures are nearly unchecked, and the cold values can be much lower still, as Si₃N₄'s was at 100 K.", "numerical_tests": "In tests on three to fourteen oxide cells each, other k-points, a higher cutoff or HSE06 moved the value at 300 K by under 2%. Twice the atoms moved Al₂O₃'s by 2%, and SiO₂'s by −1 ± 8%. VASP's force constants, with our own sum, agreed within 3% in two cells.", "cautions": ["Some of these results are doubtful; see the notes after them."], "at_300_k_w_per_m_k": 0.697, "its_standard_error_over_the_cells": 0.004, "by_cell_at_300_k_w_per_m_k": {"1": 0.693, "2": 0.698, "3": 0.688, "4": 0.713, "5": 0.701, "6": 0.687}, "thermal_diffusivity_at_300_k_mm2_per_s": 0.305, "by_temperature_w_per_m_k": {"100 K": 0.379, "150 K": 0.501, "200 K": 0.59, "250 K": 0.652, "300 K": 0.697, "400 K": 0.751, "500 K": 0.782, "600 K": 0.8}, "notes_on_the_results": {"cautions": ["In cell 5, some interpolated modes away from Γ are imaginary, and are left out."]}}, "minimum_thermal_conductivity": {"method": "Cahill and Pohl's formula, for comparison, with the speeds of sound from Voigt's averages of VASP's r²SCAN+rVV10 elastic constants. For those a learned potential proposed how the ions follow a strain.", "known_error": "For about 75 oxides and nitrides, the value at 300 K was a median 1.0 times the measured one, and 0.7 to 1.6 for eight in ten. Such cells' Young's moduli average about a fifth under the measured ones, so the speeds are probably a tenth low.", "longitudinal_and_transverse_speeds_km_per_s": [4.41, 2.29], "at_300_k_w_per_m_k": 0.79, "at_high_temperature_w_per_m_k": 0.85}, "thermodynamics": {"method": "Our harmonic sums over the same r²SCAN+rVV10 modes of our DFT code, at constant volume.", "known_error": "They weren't checked against measurements. They leave out anharmonicity, expansion, the glass transition and the configurational entropy.", "heat_capacity_j_per_g_k": {"100 K": 0.146, "150 K": 0.209, "200 K": 0.256, "250 K": 0.29, "300 K": 0.315, "400 K": 0.346, "500 K": 0.364, "600 K": 0.374}, "vibrational_entropy_at_300_k_j_per_k_and_mole_of_atoms": 22.5, "zero_point_energy_mev_per_atom": 62.0}, "vibrations": {"method": "Our sums over the same harmonic r²SCAN+rVV10 modes and Allen–Feldman diffusivities of our DFT code, with the cells pooled. A participation ratio is 1 where all atoms share a mode's energy equally.", "known_error": "They weren't checked against measurements. In four cells of various glasses, VASP's wavenumbers agreed within about 5 cm⁻¹ (root mean square). So small a cell describes the lowest band poorly, and overstates a localised mode's participation ratio.", "columns": ["per cent of the modes", "their mean diffusivity in mm²/s", "per cent of the conductivity at 300 K", "their mean participation ratio at Γ", "per cent of the infrared intensity at Γ, by the Born charges of every cell"], "by_wavenumber_per_cm": {"0 to 50": [2.5, 0.695, 7.2, 0.18, 0.2], "50 to 100": [10.3, 0.431, 18.4, 0.26, 1.0], "100 to 150": [11.9, 0.354, 17.1, 0.28, 2.1], "150 to 200": [10.1, 0.295, 11.7, 0.33, 4.0], "200 to 250": [8.3, 0.22, 7.0, 0.34, 5.6], "250 to 300": [7.1, 0.225, 5.8, 0.32, 10.2], "300 to 350": [6.8, 0.26, 6.1, 0.32, 13.6], "350 to 400": [6.6, 0.264, 5.6, 0.29, 13.4], "400 to 450": [6.5, 0.277, 5.4, 0.28, 9.6], "450 to 500": [6.0, 0.263, 4.4, 0.26, 10.0], "500 to 550": [5.5, 0.257, 3.6, 0.22, 8.7], "550 to 600": [5.2, 0.242, 2.9, 0.22, 7.7], "600 to 650": [3.6, 0.251, 1.9, 0.21, 6.1], "650 to 700": [2.8, 0.265, 1.4, 0.23, 2.9], "700 to 750": [3.0, 0.209, 1.1, 0.17, 2.2], "750 to 800": [2.3, 0.126, 0.4, 0.11, 1.2], "800 to 850": [1.0, 0.099, 0.1, 0.08, 1.2], "850 to 900": [0.3, 0.042, 0.0, 0.03, 0.4]}}, "dielectric_response": {"method": "Perturbation theory in r²SCAN+rVV10 by our DFT code, on a shifted 2×2×2 mesh, with the ions' part from the harmonic modes at Γ. One soft mode can dominate that part in a cell, so these are medians over every cell.", "known_error": "These weren't themselves checked against measurements. In 356 oxide cells both constants were a median 2% above those of a method in VASP, whose static constant erred by about 25% against measured oxides. That one was 1.6 to 1.8 times too high for five of nine films with much La or Zr, and only 0.4 to 0.6 of the four highest measured constants, those of Nb₂O₅, SrTa₂O₆, LaLuO₃ and a bismuth borate.", "electronic_dielectric_constant": 3.85, "static_dielectric_constant": 16.9, "mean_born_charges_e": {"Hf": 4.66, "O": -2.36, "Sr": 2.59, "Ti": 4.1}}, "notes_on_the_results": {"remarks": ["1 of the 6 melts showed Bragg peaks at first, and ended amorphous only when cooled again, faster."]}, "run_times": ["r²SCAN+rVV10 relaxation, perturbation theory with a field and Allen–Feldman sums in our DFT code, 6 runs (99 to 101 atoms): 838 to 987 s each on 16 vCPUs (AMD EPYC)."]}